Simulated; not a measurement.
{"formula": "Ti6Ga2N", "space_group": "I4/mmm", "property": "a calculation that gave no result", "of": {"calculation": "magnetocrystalline anisotropy", "settings": {"functional": "r2SCAN", "self-consistent": false}}, "method": {"name": "magnetocrystalline anisotropy, for the crystal as relaxed in r²SCAN", "program": "dft"}, "caution": "The crystal's structure or ground state is in some doubt; see the notes after the results.", "structure": {"cell": {"a": 5.896, "c": 7.666}, "sites": [["Ti", "4e", 0, 0, 0.2703], ["Ti", "8h", 0.2486, 0.2486, 0], ["Ga", "4d", 0, 0.5, 0.25], ["N", "2a", 0, 0, 0]], "relaxed_in": "r²SCAN", "starting_structure": "a calculated one from the Alexandria database"}, "ground_state": {"method": "r²SCAN", "program": "dft", "energy_above_hull_meV_per_atom": 62, "magnetic_order": "antiferromagnetic"}, "notes_on_the_results": {"notes": ["The anisotropy is not settled, since the spins' response to spin–orbit coupling could not be solved.", "The remaining notes are on the crystal's structure and ground state.", "Only some starts reach its moments, and DFT often gives such a metal moments that the real one lacks, so this one's may not be real."]}, "run_times": {"this_calculation": ["r²SCAN single point with force-theorem magnetic anisotropy, stopped by an error (18 atoms, 245 k-points, spin-polarised): 67 s on 16 vCPUs (AMD EPYC)."]}}